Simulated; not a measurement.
{"step": "RuO(dmbd)* → RuO* + dmbd*", "abbreviations": {"dmbd": "2,3-dimethylbutadiene, C6H10"}, "face": "Ru(10-15)", "about": "Part of a network of reactions for the thermal atomic layer deposition of Ru on itself. The slab was cut from the crystal at rev-vdW-DF2's lattice (a = 2.711, c = 4.276 Å), and is 7.2 Å thick, with its lowest 50% of atoms held. It has narrow (0001) terraces, between steps of both close-packed sorts. In rev-vdW-DF2's tests of this slab with Cl, CO and an adatom, a finer k-mesh than the energies' moved an energy of adsorption by up to 0.01 eV (0.6%), a wider cell (where the site was the same) by 0.01 eV (0.6%), and more held layers by 0.13 eV (7.0%), where the percentages are of those energies' mean size.", "method": "Plane-wave PAW DFT in our DFT code. rev-vdW-DF2 made the structures and vibrations, from starts that learned potentials proposed, and r²SCAN+rVV10, optB88-vdW and RPBE are single points on those structures. optB88-vdW is close kin to rev-vdW-DF2, so their agreement shows little, and RPBE has no dispersion, so it binds large fragments too weakly. A star marks what is adsorbed. Each fragment is alone in its cell on a clean face, where a film that grows is crowded and rough. Energies are electronic, with no zero-point energy unless they say so. The slab is Ru80, with its lowest 40 atoms held, in a cell of 1.35 nm² by 25 Å, with a dipole correction. Its k-mesh is 2×2 shifted for structures and 3×3 for energies, which are extrapolated from a Gaussian smearing of 0.2 eV. Each energy had a search for lower electronic states. rev-vdW-DF2's also tested for a magnet, and the other methods have spin only where it found one. Wavenumbers are with the slab held still, so by the reduced mass the stretch of a bond to one of its atoms is too low, by up to about half where that atom is much the lighter. Reactants and products are each at their lowest found, and apart, from runs that aren't among those timed here. Atoms count as bonded within 1.22 times the sum of their covalent radii plus 0.1 Å, and hollows of different stacking aren't told apart.", "search": "The learned potential PET-MAD began 32 scans, and refined the lowest, which it also tried at 24 other places. Another learned potential climbed from 32 copies of the lowest tops. DFT tried 4 of the lowest paths, and a lower one may exist. Moves between sites and conformers are taken to be faster than the step. One calculator jumped between all these structures, which is the likely cause of any warning on its trajectory's energy.", "known_errors": ["Against 15 barriers of small molecules on Ru, Rh, Ir and NiAl, derived from measurements (three are those of functionals that match molecular beams, one of them RPBE), the mean absolute error was 0.41 eV (46% of the mean size) in rev-vdW-DF2, 0.50 (55%) in r²SCAN+rVV10, 0.35 (39%) in optB88-vdW and 0.16 (18%) in RPBE. On average rev-vdW-DF2 put the 7 from the gas 0.56 eV (77%) too low, the 5 splittings on the surface 0.29 eV (31%) too low and the 3 recombinations 0.28 eV (22%) too high. In rev-vdW-DF2, 29 differences between them of over 0.2 eV (0.87 on average) were 58% off, and 86% had the right sign. So rev-vdW-DF2 missed our pass mark (0.2 eV and 25%, with differences under 50% off and 85% right in sign). RPBE met it. Trends between faces are barely tested. No measured case had a halogen, a precursor or a large ligand, or was on Mo or a silicide.", "In all 26 whole reactions that were checked against tabulated enthalpies (of metal halides, carbonyls and RuO₄), all four methods put the way from the gaseous precursor to the film too far uphill, by a mean 1.6 to 1.9 eV a molecule (47% to 57% of the mean size). Their spread doesn't show this error, and how it's shared among the steps is unknown.", "A random 162 steps were searched again on PET-MAD alone, about three times as hard and from another seed. In rev-vdW-DF2 its top was over 0.1 eV lower (about 14% of a typical barrier) in 24, and that much higher in 11. Only 10 of the lower ones were converged saddles that lead to the products, and those were at most 0.5 eV lower.", "As a test of the program alone, VASP made r²SCAN+rVV10 single points on the same structures for 1099 steps of smaller fragments without spin. Its barriers differed from our DFT code's by a mean 0.004 eV (0.6% of their mean size), and by at most 0.03."], "outcome": "The top is a saddle that was converged on DFT's forces, with a negative curvature along its mode. DFT relaxations from its two sides gave the structures before and after it. Those could stop at 0.05 eV/Å, so either may be a shelf and no true minimum.", "top_above_the_reactants_eV": {"rev-vdW-DF2": 0.28, "r²SCAN+rVV10": 0.29, "optB88-vdW": 0.25, "RPBE": 0.28, "range": "0.04 eV, 15% of their mean size (0.04 eV without RPBE)"}, "reaction_energy_eV": {"rev-vdW-DF2": -0.59, "r²SCAN+rVV10": -0.62, "optB88-vdW": -0.66, "RPBE": -0.75, "range": "0.16 eV, 24% of their mean size (0.07 eV without RPBE)", "signs": "agree"}, "rates": {"about": "By transition-state theory, at kT/h over the highest in free energy of the top and the two sides, with no tunnelling, diffusion or count of equivalent paths. Where two fragments meet, a constant is per site, and is to be multiplied by both coverages. The adsorbate's atoms vibrate harmonically on a rigid slab, with imaginary modes and those under 50 cm⁻¹ raised to that, which understates the entropy of what is loosely bound.", "°C": [200, 300, 400], "forward": {"rev-vdW-DF2_zero_point_change_to_the_top_eV": -0.01, "rev-vdW-DF2_prefactor_over_the_top_at_300_°C_per_s": "9.2e+12", "log10_rate_constant_per_s": {"rev-vdW-DF2": [10.1, 10.6, 11.0], "r²SCAN+rVV10": [10.0, 10.5, 10.9], "optB88-vdW": [10.4, 10.9, 11.2], "RPBE": [10.1, 10.6, 11.0], "range": [0.4, 0.4, 0.3], "range_without_RPBE": [0.4, 0.4, 0.3]}}, "backward": {"rev-vdW-DF2_zero_point_change_to_the_top_eV": -0.05, "rev-vdW-DF2_prefactor_over_the_top_at_300_°C_per_s": "6.4e+12", "log10_rate_constant_per_s": {"rev-vdW-DF2": [4.1, 5.6, 6.7], "r²SCAN+rVV10": [3.6, 5.3, 6.4], "optB88-vdW": [3.6, 5.3, 6.4], "RPBE": [2.3, 4.2, 5.5], "range": [1.8, 1.4, 1.2], "range_without_RPBE": [0.5, 0.3, 0.3]}}}, "in_rev-vdW-DF2": {"apart": {"RuO(dmbd)*": "Ru to 5 Ru; C to 1 Ru (×3); C to 2 Ru; O to 2 Ru", "RuO*": "Ru to 5 Ru; O to 2 Ru", "dmbd*": "C to 1 Ru (×3); C to 2 Ru"}, "along_the_path": {"before": {"eV_against_the_top_on_the_structures_mesh": -0.28, "parting_Ru1–C2_Å": 2.41, "bonded": "Ru to 5 Ru; C to 1 Ru (×3); C to 2 Ru; H to 1 Ru; O to 2 Ru"}, "top": {"eV_against_the_top_on_the_structures_mesh": 0.0, "parting_Ru1–C2_Å": 3.59, "bonded": "Ru to 5 Ru; C to 3 Ru; C to 1 Ru (×3); O to 2 Ru"}, "after": {"eV_against_the_top_on_the_structures_mesh": -0.19, "parting_Ru1–C2_Å": 4.48, "bonded": "Ru to 5 Ru; C to 1 Ru (×4); O to 2 Ru"}}, "at_the_top": {"bonds_to_the_slab_Å": {"Ru1–Ru(s)": [2.48, 2.48, 2.53, 2.53, 2.65], "C2–Ru(s)": [2.34, 2.5, 2.52], "C5–Ru(s)": [2.24], "C10–Ru(s)": [2.21], "C11–Ru(s)": [2.24], "O18–Ru(s)": [2.07, 2.07]}, "own_bonds_Å": {"C2–C5": 1.47, "C5–C6": 1.51, "C5–C10": 1.43, "C10–C11": 1.42, "C10–C14": 1.51, "Ru1–O18": 2.0}, "bader_charge_e": -0.98, "bader_charges_e": {"Ru1": 0.23, "C2": -0.25, "C5": -0.08, "C6": 0.02, "C10": -0.07, "C11": -0.14, "C14": 0.01, "O18": -0.87}, "work_function_eV": {"clean": 4.87, "with_it": 4.36}, "d_band_centre_of_the_bonded_atoms_when_clean_eV": -1.42, "largest_move_of_a_slab_atom_Å": 0.15, "wavenumbers_cm-1": "39i 54 69 141 153 155 156 171 194 220 244 268 282 316 319 393 415 464 473 528 548 565 700 709 871 878 942 971 978 986 991 1004 1155 1188 1299 1347 1351 1361 1386 1399 1416 1426 1442 1452 2659 2794 2897 2932 2937 2947 2996 3012 3018 3066", "structure_Å": "Ru1 0.00 0.00 0.52; C2 -3.35 -0.54 1.68; H3 -3.98 -1.40 2.07; H4 -2.30 -0.77 1.92; C5 -3.74 0.81 2.12; C6 -2.64 1.68 2.66; H7 -2.81 2.75 2.49; H8 -2.53 1.52 3.75; H9 -1.67 1.43 2.19; C10 -5.11 1.21 2.24; C11 -6.11 0.34 1.72; H12 -7.14 0.71 1.70; H13 -6.05 -0.75 1.85; C14 -5.48 2.57 2.77; H15 -6.53 2.80 2.54; H16 -4.84 3.39 2.38; H17 -5.36 2.60 3.87; O18 1.74 0.19 1.49; Ru(s) -0.28 1.41 -1.50; Ru(s) 0.02 -1.43 -1.50; Ru(s) -2.38 -0.27 -0.61; Ru(s) 1.92 1.52 -0.08; Ru(s) 2.21 -1.08 -0.09; Ru(s) -4.68 0.89 0.09; Ru(s) -4.31 -1.87 0.01"}}, "run_times": ["a search for a fragment's poses with the learned potential PET-MAD (98 atoms): 1,349 s on 16 vCPUs (Intel Xeon).", "a search for a step's saddles with the learned potential PET-MAD (98 atoms): 2,071 s on 16 vCPUs (Intel Xeon).", "rev-vdW-DF2 search for a saddle and its ends in our DFT code, with the learned potential PET-MAD choosing the steps, 2 runs (98 atoms): 713 to 1,342 s each on 16 vCPUs (AMD EPYC).", "rev-vdW-DF2 relaxation of a slab in our DFT code (80 atoms): 45 s on 16 vCPUs (AMD EPYC).", "rev-vdW-DF2 single point on a slab in our DFT code, with a search for lower electronic states, 3 runs (80 to 98 atoms): 31 to 651 s each on 16 vCPUs (AMD EPYC).", "r²SCAN+rVV10 single point on a slab in our DFT code, with a search for lower electronic states, 2 runs (80 to 98 atoms): 170 to 241 s each on 16 vCPUs (AMD EPYC).", "optB88-vdW single point on a slab in our DFT code, with a search for lower electronic states, 2 runs (80 to 98 atoms): 45 to 84 s each on 16 vCPUs (AMD EPYC).", "RPBE single point on a slab in our DFT code, with a search for lower electronic states, 2 runs (80 to 98 atoms): 39 to 59 s each on 16 vCPUs (AMD EPYC).", "searches for saddles and their ends with a learned potential, and not DFT (98 atoms): 30 s on one shared H100.", "rev-vdW-DF2 force constants of an adsorbate by finite differences in our DFT code, 3 runs (98 atoms): 1,672 to 2,957 s each on 16 vCPUs (Intel Xeon)."]}